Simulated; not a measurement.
{"layers_of": "dmbd", "formula": "C6H10", "series": "Only the coverage changes.", "abbreviations": {"dmbd": "2,3-dimethylbutadiene, C6H10"}, "face": "Ru(0001)", "about": "Part of a network of reactions for the thermal atomic layer deposition of Ru on itself. The slab was cut from the crystal at rev-vdW-DF2's lattice (a = 2.711, c = 4.276 Å), and is 6.4 Å thick, with its lowest 50% of atoms held. In rev-vdW-DF2's tests of this slab with Cl, CO and an adatom, a finer k-mesh than the energies' moved an energy of adsorption by up to 0.01 eV (0.5%), a wider cell (where the site was the same) by 0.01 eV (0.6%), and more held layers by 0.07 eV (3.3%), where the percentages are of those energies' mean size.", "method": "Plane-wave PAW DFT in our DFT code. rev-vdW-DF2 made the structures and vibrations, from starts that learned potentials proposed, and r²SCAN+rVV10, optB88-vdW and RPBE are single points on those structures. optB88-vdW is close kin to rev-vdW-DF2, so their agreement shows little. RPBE has no dispersion, so it binds large fragments too weakly, to the slab and to each other. A star marks what is adsorbed. Energies are electronic, with no zero-point energy unless they say so. PET-MAD ran with D3 dispersion. The slab is Ru64, with its lowest 32 atoms held, in a cell of 1.02 nm² by 25 Å, with a dipole correction. Its k-mesh is 2×2 shifted for structures and 3×3 shifted for energies, which are extrapolated from a Gaussian smearing of 0.2 eV. Each energy had a search for lower electronic states. rev-vdW-DF2's also tested for a magnet, and the other methods have spin only where it found one. Each layer is the lowest that was found with every copy whole and touching the slab, and with no atom of the slab over about 1.8 Å from its site. It has to repeat with the cell, so an order that doesn't fit is missed. Copies may not come within bonding distance, of about 1.25 single bonds, except by metal, Si or B atoms, or as bare P. Nothing here tests a layer against breaking up, or against a compound of the film. The cell holds only a few copies, and some counts can't pack evenly in it. So where the binding jumps, and by how much, depends on the cell as well as on the ligand. ", "known_errors": ["Against 9 binding energies of H, O and small molecules on Ru, Rh and Ir, derived from measurements, the mean absolute error was 0.33 eV (29% of the mean size) in rev-vdW-DF2, 0.49 (43%) in r²SCAN+rVV10, 0.33 (29%) in optB88-vdW and 0.29 (25%) in RPBE. In rev-vdW-DF2, all of them were too strong. RPBE's error is mostly that of NH₃ and two alkanes, which it binds too weakly or not at all. In rev-vdW-DF2, 7 differences between them of over 0.2 eV (0.61 on average) were 25% off, and 100% had the right sign. So rev-vdW-DF2 missed our pass mark (0.2 eV and 25%, with differences under 50% off and 85% right in sign). Trends between faces are barely tested. No measured case had a halogen, a precursor or a large ligand, or was on Mo or a compound.", "Against the 7 densest layers seen in vacuum on Ru and Rh, the mean absolute error was 0.10 of a layer (17% of the mean size) in rev-vdW-DF2, 0.14 (23%) in r²SCAN+rVV10, 0.10 (17%) in optB88-vdW and 0.08 (14%) in RPBE. Ours end where one more molecule binds by under 30 kT, partly at assumed temperatures, and Cl's and Br's were 56% and 31% too dense in rev-vdW-DF2, though slow sticking may limit the measured ones. Against 2 measured falls of binding with coverage on Ru, the mean absolute error was 0.18 eV (41% of the mean size) in rev-vdW-DF2, 0.15 (34%) in r²SCAN+rVV10, 0.18 (40%) in optB88-vdW and 0.07 (16%) in RPBE. So rev-vdW-DF2 met our pass mark (20% in the layers, and 0.2 eV and 50% in the falls). No measured case was of a large ligand, or on Mo or a compound.", "For 42 random fragments and faces, a search twice as long from another seed differed by 0.010 eV a copy on average over 216 counts (4% of their mean change with coverage), and 0.24 at worst, where no atom of the slab had moved by over 0.8 Å. Where one had, it was 0.037 eV a copy on average over 69 counts (11% of their mean change with coverage), and 0.23 at worst.", "In 54 random cases with no spin in the narrower cells, VASP's r²SCAN+rVV10 gave the changes in a copy's mean energy with coverage within 0.011 eV of this program's on average (2.4% of their mean size), and 0.05 eV at worst."], "search": "At each count the learned potential PET-MAD began 48 to 96 relaxations, of ordered and random arrangements and of changes to the lowest. Another learned potential also ranked the lowest, with short anneals. DFT relaxed up to 5 of each count, and a lower one may exist.", "reaction": "dmbd(g) → dmbd*", "how_to_read": "A further copy's energy is the mean for those added since the row before. Structures have z from the clean slab's highest atom, and leave out H. Distances between copies leave out H.", "clean_face_in_rev-vdW-DF2": {"sides_Å": [[10.84, 0.0], [-5.42, 9.39]], "repeats_of_its_smallest_cell": 16, "work_function_eV": 5.3, "highest_atoms_Å": "Ru 0.01 1.56 -2.06; Ru -1.35 3.91 -2.06; Ru -2.70 6.26 -2.06; Ru -4.06 8.60 -2.06; Ru 2.72 1.56 -2.06; Ru 1.36 3.91 -2.06; Ru 0.01 6.26 -2.06; Ru -1.35 8.60 -2.06; Ru 5.43 1.56 -2.06; Ru 4.07 3.91 -2.06; Ru 2.72 6.26 -2.06; Ru 1.36 8.60 -2.06; Ru 8.14 1.56 -2.06; Ru 6.78 3.91 -2.06; Ru 5.43 6.26 -2.06; Ru 4.07 8.60 -2.06; Ru 1.36 0.78 0.00; Ru 0.00 3.13 0.00; Ru -1.35 5.48 0.00; Ru -2.71 7.82 0.00; Ru 4.07 0.78 0.00; Ru 2.71 3.13 0.00; Ru 1.36 5.48 0.00; Ru 0.00 7.82 0.00; Ru 6.78 0.78 0.00; Ru 5.42 3.13 0.00; Ru 4.07 5.48 0.00; Ru 2.71 7.82 0.00; Ru 9.49 0.78 0.00; Ru 8.13 3.13 0.00; Ru 6.78 5.48 0.00; Ru 5.42 7.82 0.00"}, "layers": [{"copies": 1, "per_nm²": 1.0, "each_further_copy_eV": {"rev-vdW-DF2": -2.54, "r²SCAN+rVV10": -2.95, "optB88-vdW": -2.28, "RPBE": -0.68, "range": "2.27 eV, 107% of their mean size (0.67 eV without RPBE)", "signs": "agree"}, "in_rev-vdW-DF2": {"copies_by_their_bonds": {"C to 1 Ru (×2); C to 2 Ru; C to 3 Ru; H to 1 Ru (×2)": 1}, "bonds_to_the_slab_Å": {"C–Ru": "2.16 to 2.53", "H–Ru": "1.92 to 1.93"}, "mean_bader_charge_e": -0.52, "work_function_eV": 4.28, "largest_move_of_a_slab_atom_Å": 0.11, "structure_Å": "C 9.29 -0.68 1.77; C 8.89 0.66 2.17; C 9.73 1.40 3.20; C 7.41 0.91 2.17; C 7.00 2.26 1.79; C 6.56 0.16 3.19"}}, {"copies": 2, "per_nm²": 2.0, "each_further_copy_eV": {"rev-vdW-DF2": -2.03, "r²SCAN+rVV10": -2.4, "optB88-vdW": -1.88, "RPBE": 0.08, "range": "2.48 eV, 155% of their mean size (0.52 eV without RPBE)", "signs": "differ, but only by RPBE's"}, "mean_of_all_copies_eV": {"rev-vdW-DF2": -2.29, "r²SCAN+rVV10": -2.68, "optB88-vdW": -2.08, "RPBE": -0.3}, "in_rev-vdW-DF2": {"copies_by_their_bonds": {"C to 1 Ru (×3); C to 3 Ru; H to 1 Ru": 1, "C to 1 Ru (×2); C to 2 Ru; C to 3 Ru; H to 1 Ru (×2)": 1}, "bonds_to_the_slab_Å": {"C–Ru": "2.13 to 2.48", "H–Ru": "1.90 to 1.93"}, "to_the_nearest_other_copy_Å": "3.34", "mean_bader_charge_e": -0.54, "work_function_eV": 3.66, "largest_move_of_a_slab_atom_Å": 0.14, "structure_Å": "C -0.12 1.59 1.66; C -0.32 2.93 2.22; C 0.75 3.43 3.17; C -1.69 3.44 2.36; C -2.86 2.63 2.28; C -1.80 4.78 3.05; C 2.86 6.36 1.74; C 4.21 5.99 2.15; C 4.40 4.90 3.19; C 5.17 7.16 2.21; C 6.53 6.86 1.80; C 4.95 8.12 3.36"}}, {"copies": 3, "per_nm²": 2.9, "each_further_copy_eV": {"rev-vdW-DF2": -1.25, "r²SCAN+rVV10": -1.55, "optB88-vdW": -1.11, "RPBE": 1.09, "range": "2.64 eV, 211% of their mean size (0.44 eV without RPBE)", "signs": "differ, but only by RPBE's"}, "mean_of_all_copies_eV": {"rev-vdW-DF2": -1.94, "r²SCAN+rVV10": -2.3, "optB88-vdW": -1.76, "RPBE": 0.16}, "in_rev-vdW-DF2": {"copies_by_their_bonds": {"C to 1 Ru (×2); C to 2 Ru; C to 3 Ru; H to 1 Ru (×2)": 2, "C to 1 Ru (×2); C to 3 Ru; H to 1 Ru": 1}, "bonds_to_the_slab_Å": {"C–Ru": "2.13 to 2.50", "H–Ru": "1.90 to 1.98"}, "to_the_nearest_other_copy_Å": "3.17 to 3.26", "mean_bader_charge_e": -0.6, "work_function_eV": 3.29, "largest_move_of_a_slab_atom_Å": 0.22, "structure_Å": "C -4.02 8.67 1.69; C -2.85 8.09 2.38; C -3.11 6.85 3.19; C -1.71 8.89 2.66; C -1.61 10.26 2.25; C -0.71 8.43 3.69; C 9.49 3.89 1.63; C 8.50 2.94 2.15; C 7.50 3.33 3.21; C 9.05 1.56 2.26; C 8.12 0.51 1.95; C 10.05 1.31 3.37; C 1.57 6.84 1.77; C 1.98 5.52 2.19; C 1.27 4.84 3.34; C 3.48 5.34 2.18; C 3.90 4.00 1.77; C 4.23 6.04 3.30"}}, {"copies": 4, "per_nm²": 3.9, "each_further_copy_eV": {"rev-vdW-DF2": 2.64, "r²SCAN+rVV10": 2.48, "optB88-vdW": 2.5, "RPBE": 4.53, "range": "2.05 eV, 67% of their mean size (0.16 eV without RPBE)", "signs": "agree"}, "mean_of_all_copies_eV": {"rev-vdW-DF2": -0.79, "r²SCAN+rVV10": -1.11, "optB88-vdW": -0.69, "RPBE": 1.25}, "in_rev-vdW-DF2": {"copies_by_their_bonds": {"C to 1 Ru (×2); C to 2 Ru (×2); H to 1 Ru (×2)": 1, "C to 2 Ru (×2); H to 1 Ru (×2)": 1, "C to 1 Ru (×2)": 1, "C to 1 Ru (×2); C to 3 Ru; H to 1 Ru (×3)": 1}, "bonds_to_the_slab_Å": {"C–Ru": "2.11 to 2.51", "H–Ru": "1.80 to 2.00"}, "to_the_nearest_other_copy_Å": "3.11 to 3.19", "mean_bader_charge_e": -0.51, "work_function_eV": 3.21, "largest_move_of_a_slab_atom_Å": 0.25, "structure_Å": "C -2.91 5.95 1.70; C -1.90 5.09 2.30; C -1.37 5.62 3.63; C -2.23 3.63 2.28; C -1.22 2.72 1.83; C -3.03 3.16 3.48; C 5.12 9.10 1.83; C 4.33 8.99 3.10; C 5.14 9.09 4.37; C 3.00 8.73 3.13; C 2.13 8.75 1.93; C 2.29 8.51 4.45; C 4.00 -0.47 1.97; C 3.98 0.89 2.50; C 5.25 1.43 3.15; C 2.85 1.19 3.46; C 1.81 1.99 3.23; C 3.04 0.56 4.83; C 1.50 5.50 2.24; C 2.60 5.30 3.01; C 2.48 4.93 4.46; C 3.95 5.30 2.41; C 4.16 4.04 1.65; C 5.00 5.77 3.40"}}], "denser_layers": "The search stopped once further copies bound over 3.5 eV more weakly than a lone one on PET-MAD. Beyond 3 in the cell further copies are unbound against dmbd(g) in every method, so those rows are forced packings. A real layer may saturate well before that.", "whether_the_methods_agree_on_further_copies": {"margin_eV": 0.05, "on_each_member's_sign": {"agree": 2, "disagree": 2}, "on_each_pair's_order": {"agree": 6, "disagree": 0}}, "run_times": ["a search for a fragment's layers with the learned potential PET-MAD (144 atoms): 1,953 s on 16 vCPUs (AMD EPYC).", "anneals by molecular dynamics, and relaxations with a learned potential, and not DFT, 4 runs (80 to 128 atoms): 81 to 139 s each on one shared H100.", "relaxations with a learned potential, and not DFT, 4 runs (80 to 128 atoms): 1 to 4 s each on one shared H100.", "rev-vdW-DF2 relaxation of a slab in our DFT code, 19 runs (64 to 128 atoms): 29 to 399 s each on 16 vCPUs (AMD EPYC).", "rev-vdW-DF2 single point on a slab in our DFT code, with a search for lower electronic states, 6 runs (64 to 128 atoms): 18 to 357 s each on 16 vCPUs (AMD EPYC).", "r²SCAN+rVV10 single point on a slab in our DFT code, with a search for lower electronic states, 5 runs (64 to 128 atoms): 115 to 247 s each on 16 vCPUs (AMD EPYC).", "optB88-vdW single point on a slab in our DFT code, with a search for lower electronic states, 5 runs (64 to 128 atoms): 35 to 106 s each on 16 vCPUs (AMD EPYC).", "RPBE single point on a slab in our DFT code, with a search for lower electronic states, 5 runs (64 to 128 atoms): 31 to 98 s each on 16 vCPUs (AMD EPYC, Intel Xeon)."]}